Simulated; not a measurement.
{"formula": "MgTe", "space_group": "P6_3/mmc", "property": "point defect", "of": {"defect": "interstitial Te"}, "method": {"name": "DD-RSH-CAM supercell at one k-point, with the atoms held where r²SCAN+rVV10 left them after a search in PBEsol, and corrected for its size", "program": "VASP 6.6.1, with our DFT code for the band gap and the permittivities, and pydefect 0.10.1 for the correction", "known_error": "This sort of defect wasn't checked systematically, but donors' levels deeper than 0.1 eV were 0.4 eV from measured ones on average, and anion vacancies' 0.2 eV."}, "notes": ["Charges from +2 to −2 were calculated, in a supercell of 48 atoms whose images lie 10.8 Å apart. There, at one mean-value k-point, away from Γ, VASP relaxed 16 defect structures with PBEsol, and then, with r²SCAN+rVV10, the best at each charge that the defect held. A relaxation stops, often at its first step in the second functional, once it is predicted to gain under 4 meV more in the first or 8 meV in the second, and that gain is counted. One that runs out of steps may have up to 50 meV left. The size correction (after Kumagai and Oba) uses a static permittivity of 16.5 to 19.9 by axis.", "Only the nearest neighbours are listed, so longer bonds may be left out.", "The remaining notes are on the crystal's structure and ground state.", "The gap in r²SCAN+rVV10 is typically 20 to 30% too narrow, by our tests.", "With spin–orbit coupling a gap in r²SCAN+rVV10 is usually too narrow, so it needn't be nearer the real one than the gap without."], "caution": "Some of these results are doubtful; see the notes after them.", "structure": {"cell": {"a": 4.191, "c": 6.839}, "sites": [["Mg", "2a", 0, 0, 0], ["Te", "2c", "1/3", "2/3", 0.25]], "relaxed_in": "r²SCAN+rVV10", "starting_structure": "a calculated one from the Open Quantum Materials Database"}, "values": {"host_band_gap_eV": 1.68, "stable_charges": [2, 0], "further_charges_may_be_stable": true, "transition_levels": [{"charges": "+2/0", "above_valence_band_eV": 0.15, "below_conduction_band_eV": 1.52}]}, "ground_state": {"method": "r²SCAN+rVV10", "program": "our DFT code", "energy_above_hull_meV_per_atom": 23, "magnetic_order": "none"}, "notes_on_the_results": {"notes": ["VASP then ran DD-RSH-CAM on three of the defect's structures and on the perfect cell, with the atoms held. Those are the states that were stable in r²SCAN or might become so, and the hybrid hasn't tested any other charge. The valence-band top is the perfect cell's highest level, moved by r²SCAN's step from its k-point to the true top, and the gap of 1.7 eV is DD-RSH-CAM's by our DFT code. These values leave out spin–orbit coupling, which narrows the ground state's gap by 0.25 eV. DD-RSH-CAM's share of exact exchange falls from 100% at short range to 13% at long range, which is the inverse of the crystal's electronic permittivity, and is half way between at 0.4 Å.", "As the Fermi level rises through the gap, the defect's charge goes from +2 to 0. (+2/0) lies 0.15 eV above the valence-band top and 1.52 eV below the conduction-band bottom. It takes more than one electron at once, but there the charge +1 lies 0.06 eV higher, so near that a negative U isn't shown. No negative state was found to be stable in the gap.", "Counting from the valence-band top, the study from r²SCAN+rVV10's energies, in HSE06's gap of 1.5 eV, has (+2/0) at 0.14 eV. That puts (+2/0) 1.37 eV below HSE06's conduction-band bottom.", "At a charge of 0, it has 1 Te at 2.65 Å and 3 Mg at 2.72 Å, and one Te atom has moved 1.3 Å away from it. At a charge of +2, it has 2 Mg at 2.69 to 3.22 Å and 3 Te at 2.82 to 2.85 Å, and one Mg atom has moved 1.1 Å away from it.", "That near the valence-band top, and at so high a charge, (+2/0) may not lie in the gap at all, given the error of the correction for the cell's size.", "The remaining notes are on the crystal's structure and ground state.", "The crystal lies 23 meV per atom above another structure of this formula, a measured one (COD 1538744) in space group P6_3mc."]}, "run_times": {"this_property": ["Our DFT code, r²SCAN DFPT permittivity and Born charges with their ground state (4 atoms, 196 k-points, 600-point k-mesh for the density and further k-points of its own for the field's response): 27 s on 4 vCPUs (AMD EPYC).", "Our DFT code, RPA@r²SCAN dielectric matrix at one q-point with its ground state (4 atoms, 2×2×2 k-mesh, 934 empty bands, 150 eV screening cutoff): 8 s on 16 vCPUs (AMD EPYC).", "Our DFT code, DD-RSH-CAM single point (4 atoms, 196 k-points): 18 s on 16 vCPUs (AMD EPYC).", "Our DFT code, DD-RSH-CAM's screened stand-in single point with band energies (4 atoms, 196 k-points, bands at 2 k-points): 28 s on 16 vCPUs (AMD EPYC).", "Our DFT code, r²SCAN single point, 2 runs (4 atoms): 4 s (144 k-points) and 6 s (486 k-points) on 4 vCPUs (AMD EPYC).", "Our DFT code, r²SCAN single point with band energies, 3 runs (4 atoms): from 3 s (144 k-points, bands at 21 k-points) to 7 s (144 k-points, bands at 65 k-points) on 4 vCPUs (AMD EPYC), summing to 15 s.", "Our DFT code, HSE06 single point with band energies (4 atoms, 196 k-points, bands at 2 k-points): 23 s on 16 vCPUs (AMD EPYC).", "Our DFT code, r²SCAN DFPT Γ-point phonons, permittivity and Born charges with their ground state (4 atoms, 196 k-points, 600-point k-mesh for the density and further k-points of its own for the field's response): 49 s on 4 vCPUs (AMD EPYC).", "pydefect, finite-size charge corrections, 17 runs: 2 to 4 s each on 4 vCPUs, summing to 36 s.", "Its runs, timed or not, include those on the perfect crystal, and the semilocal search for the defect's structures."]}}